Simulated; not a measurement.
{"formula": "CaTiO3", "space_group": "Cmcm", "property": "lattice thermal conductivity", "of": {"temperature_K": 300}, "method": {"name": "harmonic phonons by finite displacements in r²SCAN", "program": "Our DFT code for the forces and phonopy 4.13 for the interpolation, with our own scripts for the force constants and sums", "known_error": "In our tests of r²SCAN, 11 of 136 crystals with a measured structure had an imaginary mode, and in 7 crystals whose lowest mode was at 20i to 73i cm⁻¹, VASP's lay within 9 cm⁻¹ of it."}, "notes": ["The remaining notes are on the crystal's structure and ground state.", "A real form can lie above another if it is made at high pressure or temperature. DFT can also misrank two forms, as r²SCAN puts rutile above anatase, and hcp Co above bcc.", "The gap in r²SCAN is typically 20 to 30% too narrow, by our tests."], "caution": "Some of these results are doubtful; see the notes after them.", "structure": {"cell": {"a": 7.599, "b": 7.675, "c": 7.668}, "sites": [["Ca", "4c", 0, 0.0097, 0.25], ["Ca", "4c", 0, 0.5148, 0.25], ["Ti", "8d", 0.25, 0.25, 0], ["O", "8e", 0.2052, 0, 0], ["O", "8f", 0, 0.2919, 0.0438], ["O", "8g", 0.2048, 0.745, 0.25]], "relaxed_in": "r²SCAN", "starting_structure": "a calculated one from the Materials Project"}, "values": {"conductivity_W_per_m_K": null}, "ground_state": {"method": "r²SCAN", "program": "our DFT code", "energy_above_hull_meV_per_atom": 12, "magnetic_order": "none"}, "notes_on_the_results": {"notes": ["No conductivity was calculated, since the Boltzmann equation needs every phonon to be real.", "There are imaginary modes at 3 of the 6 wavevectors that were calculated. The lowest calculated mode is 118i cm⁻¹ at Γ. It has 79% of its kinetic energy on O and 21% on Ca. O moves furthest. So the crystal would distort at 0 K, unless zero-point motion prevents it. Heat can make such a structure stable, which harmonic phonons can't show.", "The remaining notes are on the crystal's structure and ground state.", "The crystal lies 12 meV per atom above another structure of this formula, a measured one (COD 1567488) in space group Pnma."]}, "run_times": {"this_property": ["Our DFT code, r²SCAN single point, 23 runs (20 atoms, 64 k-points): 17 to 30 s each on 4 vCPUs (AMD EPYC), summing to 10 min.", "Our DFT code, r²SCAN single point, 60 runs (40 atoms, 32 k-points): 15 to 29 s each on 16 vCPUs (AMD EPYC), summing to 20 min.", "Our DFT code, r²SCAN DFPT permittivity and Born charges with their ground state (20 atoms, 72 k-points, further k-points of its own for the field's response): 18 s on 16 vCPUs (AMD EPYC).", "phonopy, phonon spectrum and thermal properties from given force constants (20 atoms): 5 s on 4 vCPUs (AMD EPYC).", "phonopy, phonon density of states from given force constants (20 atoms): 3 s on 4 vCPUs (AMD EPYC).", "Together these used 6.1 vCPU-hours."]}}